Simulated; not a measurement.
{"formula": "GaAl7O12", "space_group": "R-3", "property": "large polarons", "method": {"name": "r²SCAN, by Fröhlich's model and Feynman's solution of it, from the band masses, the Born charges and the vibrations at Γ", "program": "dft", "known_error": "In our tests on six simple semiconductors and halides, the electrons' coupling lay within 20% of the value that follows from measurements in five (listed by Devreese, arXiv:cond-mat/0004497) and was half of it in CuCl (whose measured phonon we took from memory), and holes, edges of d or f bands and compounds of Pb, Bi or Po weren't tested."}, "notes": ["Masses are in electron masses, at the polar phonons' energy from each band edge, and α is the Fröhlich coupling. The model leaves out short-range forces, which can trap a carrier whatever its α.", "The remaining notes are on the crystal's structure and ground state.", "The gap in r²SCAN is typically 20 to 30% too narrow, by our tests."], "structure": {"cell": {"a": 9.575, "c": 13.056}, "sites": [["Ga", "6c", 0, 0, 0.1435], ["Al", "6c", 0, 0, 0.3511], ["Al", "18f", 0.0017, 0.5011, 0.1475], ["Al", "18f", 0.0024, 0.5004, 0.3514], ["O", "18f", 0.0005, 0.347, 0.7513], ["O", "18f", 0.0025, 0.1565, 0.2523], ["O", "18f", 0.0138, 0.179, 0.5833], ["O", "18f", 0.0139, 0.8276, 0.0815]], "relaxed_in": "r²SCAN", "starting_structure": "an ordered model of a disordered alloy, made by putting other elements into a structure from the Materials Project or the Crystallography Open Database and relaxing it with the learned potential PET-OMat"}, "values": {"electron_frohlich_coupling": 1.67, "electron_polaron_binding_meV": 174, "electron_polaron_mass_m_e": 0.6, "hole_frohlich_coupling": null, "hole_polaron_binding_meV": null, "hole_polaron_mass_m_e": null, "mean_longitudinal_polar_phonon_meV": 102}, "ground_state": {"method": "r²SCAN", "program": "dft", "energy_above_hull_meV_per_atom": 8, "magnetic_order": "none"}, "notes_on_the_results": {"notes": ["ε∞ is 3.16 and ε₀ is 10.4, and 1/ε∞ − 1/ε₀, as a mean over directions, is 0.220. The longitudinal polar modes that screen most lie at about 108 meV.", "Electrons: the conductivity mass is 0.44, and α uses ⟨√m⟩² = 0.43. Summed over the polar modes, α is 1.67, and with a mean phonon of 102 meV the length √(ħ/2mω) is 9.3 Å. The polaron is bound by 174 meV, and its mass is 0.60.", "Holes: the conductivity mass is 6.0, and α uses ⟨√m⟩² = 6.4. Summed over the polar modes, α is 6.41, and with a mean phonon of 102 meV the length √(ħ/2mω) is 2.4 Å. The polaron is bound by 743 meV, and its mass is 59. By direction and band, the masses run from about 2.7 to 11 or more, so one mass stands for them only roughly. The polaron's binding and mass are unsure, since so strongly coupled a carrier may well trap itself and hop, which a large polaron's model doesn't describe. None of these numbers for the holes counts as a value, since in some directions their band turns back short of the energy at which its mass is fitted, so that the fitted masses jump from one direction to the next.", "Each band within 0.12 eV of an edge is calculated out to 0.4 Å⁻¹ from it, and interpolated smoothly between the calculated directions. The conductivity mass is from the carriers' mean squared speed in those bands, by Boltzmann's weights. Their kT is set to two fifths of the phonons' energy, so that a parabolic band's current would be carried at that energy.", "For the coupling and the range of masses, a band is taken as a parabola in each direction, which understates α and the polaron's mass where it flattens further out. Where it doesn't reach the phonons' energy, the parabola is fitted where it comes nearest to that, and is rough. In the coupling, a split-off band counts by its Boltzmann factor at 300 K, or is left out if it's over 0.04 eV away and flat in some direction. A polaron's mass is the conductivity mass times the factor that Feynman's whole solution gives for the ellipsoid that best fits its band."]}, "run_times": {"this_property": ["r²SCAN DFPT Γ-point phonons, permittivity and Born charges with their ground state (40 atoms, 32 k-points, 32-point k-mesh for the density and further k-points of its own for the field's response): 69 s on 16 vCPUs (AMD EPYC).", "r²SCAN single point with band energies, 2 runs (40 atoms, 32 k-points): 12 s (bands at 77 k-points) and 37 s (bands at 392 k-points) on 16 vCPUs (AMD EPYC).", "Together these used 31 vCPU-minutes."]}}